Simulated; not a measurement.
{"material": "PtSb on 4H-SiC(000-1)", "family": "contacts to silicon carbide", "design": {"semiconductor": "4H-SiC", "face": "(000-1)", "contact": "PtSb"}, "name": "PtSb on 4H-SiC(000-1)", "semiconductor": "4H-SiC", "semiconductor_face": "(000-1)", "contact": "PtSb", "contact_structure": "relaxed from COD 1538731", "contact_space_group": "P6_3/mmc", "spin": "none, so any magnetic order is left out", "terminating_element": null, "segregated_element": null, "method": "Periodic cells of alternating semiconductor and contact, each with two interfaces and its own orientation of the contact, which takes the strain. The learned potential PET-MAD chose each cell's endings and arrangement. Our DFT code then relaxed all but the semiconductor's middle in r²SCAN (PAW, 480 eV). A barrier joins r²SCAN's Fermi level to the bulk's HSE06 band edges through the electrostatic potential in that middle, with spin–orbit coupling in the valence edge. It is the named face's, and the interface energy is the mean of that face's and the opposite one's. The interface energy is against the bulk semiconductor and the strained contact, whose strain energy is the learned potential's, at the chemical potentials given, which are in the middle of any range that is left free, and against the pure element for any added atoms. That with no reservoir has each cell at the potentials that favour it least, of those that the two crystals allow. A relaxation has settled once its forces are under 0.12 eV/Å and the next step promises under 0.03 eV, or once they are under 0.35 eV/Å and two steps have gained under 0.03 eV.", "check_against_measurements": {"summary": "This method failed its comparison with measurements on such contacts. Against 8 published barriers of cleanly laid or reacted contacts on bare 6H-SiC, it was 0.39 eV off (root mean square), and 0.18 eV too high on average. Seven more, on oxygen-covered 3C-SiC, were 0.71 eV too low. Over all 15, the difference between two contacts was 0.51 eV off, which is worse than the 0.41 eV of predicting none, and had the right sign in only 12 of 23 pairs that differ by 0.2 eV or more. Most compounds, and interface energies, are unchecked. The calculated gaps are 0.11 to 0.14 eV under the measured ones in Hara's thesis (Kyoto University). So these values are this method's, and aren't known to be a real contact's.", "properties": {}}, "notes": ["on this polar face the barrier is rough, as the potential's slope in the semiconductor's middle is followed in a straight line to the face", "every interface is clean and at 0 K; the search lets the outer 3 to 4 Å of each crystal mix, which for a reactive metal can take up most or all of the contact, as that may be only 11 Å thick", "the search is short and can miss the lowest arrangement, and the barriers have no image lowering or band bending", "the k-mesh is shifted to leave out the zone's centre, so states at a band's very edge aren't sampled; a negative barrier means that the Fermi level lies in the band, and its size is rough", "VASP supplied the band edges' small steps from the k-mesh to the true extrema, and the spin–orbit shift", "the search could add or remove outer atoms, so the element that meets the contact needn't be the one that usually ends this face"], "electron_barrier_eV": 1.21, "hole_barrier_eV": 1.93, "hse06_band_gap_eV": 3.14, "interface_energy_J_per_m2": 0.91, "interface_energy_with_no_reservoir_J_per_m2": 1.62, "values_are": "means over the cells", "cells_without_a_result": 0, "barrier_standard_error_eV": 0.19, "barrier_standard_error_is": "from the 0.27 eV by which such a contact's cells usually scatter", "chemical_potentials_against_the_elements_eV": {"Si": -0.36, "C": -0.36, "Pt": -0.43, "Sb": -0.43}, "cells": [{"contact_face": "(0001)", "contact_strains_percent": [-2.6, -2.6], "area_angstrom2": 57.4, "formula": "C56Pt22Sb16Si63", "electron_barrier_eV": 1.05, "hole_barrier_eV": 2.08, "interface_energy_J_per_m2": 0.93, "rough_electron_barrier_at_the_opposite_face_eV": 1.56, "k_mesh": [4, 4, 1], "largest_force_eV_per_angstrom": 0.066, "relaxation_settled": true, "thickest_mixed_layer_angstrom": 0.0, "contact_atoms": 38, "contact_atoms_over_3.6_angstrom_from_the_semiconductors": 24, "structure_from_the_learned_potential": {"lattice_angstrom": [[6.152, 5.327, 0.0], [-7.689, 2.664, 0.0], [-2.652, 0.632, 35.533]], "species": ["Pt", "Pt", "Pt", "Pt", "Sb", "Sb", "Sb", "Sb", "Pt", "Pt", "Pt", "Pt", "Pt", "Pt", "Si", "Si", "Si", "Si", "Si", "Si", "Si", "C", "C", "C", "C", "C", "C", "C", "Si", "Si", "Si", "Si", "Si", "Si", "Si", "C", "C", "C", "C", "C", "C", "C", "Si", "Si", "Si", "Si", "Si", "Si", "Si", "C", "C", "C", "C", "C", "C", "C", "Si", "Si", "Si", "Si", "Si", "Si", "Si", "C", "C", "C", "C", "C", "C", "C", "Si", "Si", "Si", "Si", "Si", "Si", "Si", "C", "C", "C", "C", "C", "C", "C", "Si", "Si", "Si", "Si", "Si", "Si", "Si", "C", "C", "C", "C", "C", "C", "C", "Si", "Si", "Si", "Si", "Si", "Si", "Si", "C", "C", "C", "C", "C", "C", "C", "Si", "Si", "Si", "Si", "Si", "Si", "Si", "C", "C", "C", "C", "C", "C", "C", "Si", "Si", "Si", "Si", "Si", "Si", "Si", "Pt", "Pt", "Pt", "Pt", "Sb", "Sb", "Sb", "Sb", "Pt", "Pt", "Pt", "Pt", "Sb", "Sb", "Sb", "Sb", "Pt", "Pt", "Pt", "Pt", "Sb", "Sb", "Sb", "Sb"], "cartesian_positions_angstrom": [[-4.21, 4.229, -15.704], [-0.32, 2.912, -15.695], [2.58, 5.612, -15.653], [-1.227, 6.922, -15.615], [-1.214, 0.811, -14.355], [-1.87, 4.597, -14.369], [2.066, 3.273, -14.151], [-4.968, 2.133, -14.092], [2.896, 5.502, -12.813], [-1.171, 7.584, -12.739], [0.117, 5.205, -12.648], [-3.36, 5.759, -12.596], [0.116, 2.505, -12.536], [-3.119, 2.934, -12.347], [3.067, 5.337, -10.484], [-1.501, 7.962, -10.466], [1.416, 2.651, -10.462], [-1.498, 2.647, -10.439], [-0.003, 5.333, -10.349], [-3.092, 5.336, -10.344], [-4.528, 2.68, -10.391], [3.004, 3.547, -9.826], [-1.52, 0.864, -9.812], [-6.119, 3.545, -9.821], [1.548, 6.235, -9.765], [-3.033, 3.574, -9.704], [-1.544, 6.213, -9.737], [-0.022, 3.57, -9.69], [-1.533, 0.882, -7.91], [3.05, 3.554, -7.903], [-6.141, 3.554, -7.902], [1.544, 6.225, -7.872], [-1.54, 6.218, -7.855], [-3.059, 3.557, -7.832], [-0.007, 3.558, -7.832], [-4.616, 4.446, -7.259], [4.597, 4.437, -7.269], [-3.064, 1.774, -7.252], [0.004, 1.767, -7.263], [0.003, 7.112, -7.255], [1.536, 4.449, -7.244], [-1.535, 4.45, -7.215], [0.001, 1.77, -5.361], [1.54, 4.444, -5.351], [-4.617, 4.444, -5.357], [4.607, 4.442, -5.364], [-3.071, 1.775, -5.355], [-1.538, 4.446, -5.336], [0.002, 7.11, -5.357], [-6.151, 3.555, -4.721], [3.075, 3.554, -4.72], [-3.078, 3.553, -4.719], [-1.539, 6.224, -4.72], [-1.537, 0.887, -4.722], [0.001, 3.55, -4.72], [1.538, 6.219, -4.721], [-6.152, 3.552, -2.832], [3.076, 3.552, -2.832], [-3.076, 3.552, -2.832], [-1.538, 6.215, -2.832], [-1.538, 0.888, -2.832], [0.0, 3.552, -2.832], [1.538, 6.215, -2.832], [-4.614, 2.664, -2.209], [-3.076, 5.327, -2.209], [-1.538, 2.664, -2.209], [0.0, 5.327, -2.209], [0.0, 0.0, -2.209], [1.538, 2.664, -2.209], [3.076, 5.327, -2.209], [-4.614, 2.664, -0.315], [-3.076, 5.327, -0.315], [-1.538, 2.664, -0.315], [0.0, 5.327, -0.315], [0.0, 0.0, -0.315], [1.538, 2.664, -0.315], [3.076, 5.327, -0.315], [-6.152, 3.552, 0.315], [3.076, 3.552, 0.315], [-3.076, 3.552, 0.315], [-1.538, 6.215, 0.315], [-1.538, 0.888, 0.315], [0.0, 3.552, 0.315], [1.538, 6.215, 0.315], [-6.152, 3.552, 2.203], [3.076, 3.552, 2.203], [-3.076, 3.552, 2.203], [-1.538, 6.215, 2.203], [-1.538, 0.888, 2.203], [0.0, 3.552, 2.203], [1.538, 6.215, 2.203], [0.0, 1.776, 2.826], [1.538, 4.44, 2.826], [-4.614, 4.44, 2.826], [4.614, 4.44, 2.826], [-3.076, 1.776, 2.826], [-1.538, 4.44, 2.826], [0.0, 7.103, 2.826], [0.006, 1.77, 4.719], [1.538, 4.438, 4.7], [-4.609, 4.428, 4.724], [4.616, 4.447, 4.719], [-3.07, 1.785, 4.724], [-1.548, 4.44, 4.724], [-0.008, 7.1, 4.718], [-6.145, 3.538, 5.378], [3.082, 3.547, 5.318], [-3.076, 3.551, 5.405], [-1.552, 6.215, 5.378], [-1.531, 0.9, 5.378], [-0.006, 3.547, 5.318], [1.538, 6.221, 5.317], [1.536, 6.217, 7.178], [-0.004, 3.546, 7.18], [3.079, 3.547, 7.179], [-6.128, 3.541, 7.276], [-1.543, 0.91, 7.276], [-1.556, 6.196, 7.276], [-3.077, 3.549, 7.324], [3.066, 5.314, 7.787], [0.015, 5.322, 7.789], [1.532, 2.674, 7.79], [-0.0, -0.003, 7.89], [-3.109, 5.337, 7.952], [-4.608, 2.626, 7.952], [-1.512, 2.684, 7.954], [2.725, 5.341, 9.625], [1.728, 2.949, 9.628], [0.158, 5.017, 9.629], [0.001, -0.0, 9.729], [-3.614, 5.378, 9.824], [-1.226, 3.106, 9.826], [-4.387, 2.169, 9.826], [4.404, 4.706, 11.087], [-0.126, 6.792, 11.091], [0.329, 1.82, 11.091], [-3.078, 3.553, 11.218], [1.554, 4.456, 12.752], [-5.376, 3.283, 12.864], [-2.158, 5.691, 12.871], [-1.685, 1.694, 12.868], [0.12, 6.269, 14.111], [0.684, 2.309, 14.09], [3.835, 4.776, 14.121], [-3.07, 3.555, 14.223], [-4.639, 5.334, 15.607], [-0.743, 4.037, 15.598], [-7.684, 2.665, 15.576], [-3.812, 1.299, 15.614], [0.764, 2.218, 16.967], [-3.052, 3.556, 17.021], [3.856, 4.874, 17.033], [0.003, 6.224, 17.007], [-5.371, 3.101, 18.39], [-1.488, 1.755, 18.432], [-2.3, 5.796, 18.44], [1.536, 4.446, 18.436]]}, "structure_relaxed_in_r2scan": {"lattice_angstrom": [[6.152, 5.327, 0.0], [-7.689, 2.664, 0.0], [-2.543, 0.535, 35.503]], "species": ["Pt", "Pt", "Pt", "Pt", "Sb", "Sb", "Sb", "Sb", "Pt", "Pt", "Pt", "Pt", "Pt", "Pt", "Si", "Si", "Si", "Si", "Si", "Si", "Si", "C", "C", "C", "C", "C", "C", "C", "Si", "Si", "Si", "Si", "Si", "Si", "Si", "C", "C", "C", "C", "C", "C", "C", "Si", "Si", "Si", "Si", "Si", "Si", "Si", "C", "C", "C", "C", "C", "C", "C", "Si", "Si", "Si", "Si", "Si", "Si", "Si", "C", "C", "C", "C", "C", "C", "C", "Si", "Si", "Si", "Si", "Si", "Si", "Si", "C", "C", "C", "C", "C", "C", "C", "Si", "Si", "Si", "Si", "Si", "Si", "Si", "C", "C", "C", "C", "C", "C", "C", "Si", "Si", "Si", "Si", "Si", "Si", "Si", "C", "C", "C", "C", "C", "C", "C", "Si", "Si", "Si", "Si", "Si", "Si", "Si", "C", "C", "C", "C", "C", "C", "C", "Si", "Si", "Si", "Si", "Si", "Si", "Si", "Pt", "Pt", "Pt", "Pt", "Sb", "Sb", "Sb", "Sb", "Pt", "Pt", "Pt", "Pt", "Sb", "Sb", "Sb", "Sb", "Pt", "Pt", "Pt", "Pt", "Sb", "Sb", "Sb", "Sb"], "cartesian_positions_angstrom": [[-4.286, 4.323, -15.688], [-0.415, 3.029, -15.602], [2.51, 5.724, -15.661], [-1.296, 6.958, -15.62], [-1.256, 0.844, -14.331], [-2.028, 4.732, -14.27], [1.97, 3.399, -14.194], [-4.947, 2.277, -14.007], [2.823, 5.648, -12.821], [-1.158, 7.566, -12.775], [0.082, 5.157, -12.64], [-3.526, 5.927, -12.537], [0.132, 2.476, -12.491], [-3.195, 3.09, -12.198], [3.08, 5.355, -10.493], [-1.486, 7.946, -10.485], [1.426, 2.64, -10.435], [-1.42, 2.612, -10.453], [0.002, 5.313, -10.35], [-3.08, 5.334, -10.353], [-4.572, 2.662, -10.323], [3.015, 3.55, -9.837], [-1.5, 0.846, -9.81], [-6.127, 3.539, -9.791], [1.545, 6.22, -9.75], [-3.01, 3.554, -9.755], [-1.533, 6.196, -9.739], [-0.001, 3.57, -9.662], [-1.521, 0.867, -7.916], [3.06, 3.546, -7.907], [-6.139, 3.543, -7.888], [1.544, 6.21, -7.865], [-1.534, 6.203, -7.862], [-3.042, 3.538, -7.854], [0.003, 3.549, -7.822], [-4.599, 4.431, -7.268], [4.608, 4.425, -7.265], [-3.057, 1.762, -7.257], [0.009, 1.758, -7.25], [0.005, 7.099, -7.244], [1.548, 4.437, -7.231], [-1.532, 4.436, -7.212], [0.004, 1.763, -5.356], [1.546, 4.436, -5.346], [-4.608, 4.435, -5.362], [4.612, 4.433, -5.364], [-3.066, 1.768, -5.358], [-1.536, 4.436, -5.336], [0.004, 7.101, -5.353], [-6.146, 3.548, -4.72], [3.081, 3.544, -4.719], [-3.075, 3.545, -4.718], [-1.536, 6.215, -4.717], [-1.534, 0.88, -4.721], [0.005, 3.544, -4.717], [1.543, 6.213, -4.719], [-6.152, 3.552, -2.832], [3.076, 3.552, -2.832], [-3.076, 3.552, -2.832], [-1.538, 6.215, -2.832], [-1.538, 0.888, -2.832], [0.0, 3.552, -2.832], [1.538, 6.215, -2.832], [-4.614, 2.664, -2.209], [-3.076, 5.327, -2.209], [-1.538, 2.664, -2.209], [0.0, 5.327, -2.209], [0.0, 0.0, -2.209], [1.538, 2.664, -2.209], [3.076, 5.327, -2.209], [-4.614, 2.664, -0.315], [-3.076, 5.327, -0.315], [-1.538, 2.664, -0.315], [0.0, 5.327, -0.315], [0.0, 0.0, -0.315], [1.538, 2.664, -0.315], [3.076, 5.327, -0.315], [-6.152, 3.552, 0.315], [3.076, 3.552, 0.315], [-3.076, 3.552, 0.315], [-1.538, 6.215, 0.315], [-1.538, 0.888, 0.315], [0.0, 3.552, 0.315], [1.538, 6.215, 0.315], [-6.152, 3.552, 2.203], [3.076, 3.552, 2.203], [-3.076, 3.552, 2.203], [-1.538, 6.215, 2.203], [-1.538, 0.888, 2.203], [0.0, 3.552, 2.203], [1.538, 6.215, 2.203], [0.0, 1.776, 2.826], [1.538, 4.44, 2.826], [-4.614, 4.44, 2.826], [4.614, 4.44, 2.826], [-3.076, 1.776, 2.826], [-1.538, 4.44, 2.826], [0.0, 7.103, 2.826], [0.007, 1.77, 4.721], [1.539, 4.441, 4.702], [-4.61, 4.428, 4.726], [4.619, 4.45, 4.72], [-3.064, 1.786, 4.726], [-1.549, 4.446, 4.726], [-0.008, 7.104, 4.721], [-6.145, 3.54, 5.38], [3.083, 3.548, 5.31], [-3.075, 3.554, 5.403], [-1.551, 6.22, 5.381], [-1.527, 0.9, 5.38], [-0.007, 3.551, 5.312], [1.542, 6.225, 5.312], [1.542, 6.223, 7.173], [-0.004, 3.553, 7.172], [3.082, 3.549, 7.17], [-6.131, 3.543, 7.29], [-1.535, 0.911, 7.289], [-1.557, 6.21, 7.291], [-3.074, 3.554, 7.328], [3.068, 5.312, 7.772], [0.02, 5.33, 7.772], [1.531, 2.684, 7.77], [0.003, 0.004, 7.928], [-3.114, 5.342, 7.949], [-4.603, 2.625, 7.951], [-1.506, 2.693, 7.948], [2.756, 5.339, 9.613], [1.716, 2.959, 9.608], [0.149, 5.035, 9.611], [0.004, 0.006, 9.792], [-3.633, 5.384, 9.83], [-1.217, 3.117, 9.826], [-4.368, 2.155, 9.827], [4.385, 4.698, 11.117], [-0.085, 6.773, 11.116], [0.35, 1.875, 11.117], [-3.072, 3.551, 11.209], [1.525, 4.424, 12.67], [-5.385, 3.311, 12.849], [-2.148, 5.634, 12.832], [-1.738, 1.704, 12.829], [0.138, 6.242, 14.037], [0.606, 2.329, 14.039], [3.788, 4.712, 14.002], [-3.143, 3.557, 14.249], [-4.701, 5.335, 15.583], [-0.793, 4.024, 15.595], [-7.733, 2.647, 15.502], [-3.832, 1.282, 15.6], [0.725, 2.175, 16.943], [-3.073, 3.544, 17.045], [3.848, 4.858, 16.969], [-0.025, 6.228, 16.946], [-5.358, 3.094, 18.403], [-1.482, 1.734, 18.454], [-2.274, 5.788, 18.44], [1.556, 4.448, 18.411]]}}, {"contact_face": "(10-10)", "contact_strains_percent": [-1.8, -3.6], "area_angstrom2": 65.5, "formula": "C64Pt26Sb18Si71", "electron_barrier_eV": 1.36, "hole_barrier_eV": 1.78, "interface_energy_J_per_m2": 0.89, "rough_electron_barrier_at_the_opposite_face_eV": 1.8, "k_mesh": [6, 2, 1], "largest_force_eV_per_angstrom": 0.091, "relaxation_settled": true, "thickest_mixed_layer_angstrom": 0.0, "contact_atoms": 44, "contact_atoms_over_3.6_angstrom_from_the_semiconductors": 26, "structure_from_the_learned_potential": {"lattice_angstrom": [[4.614, 2.664, 0.0], [-6.152, 10.655, 0.0], [-2.392, -1.331, 35.417]], "species": ["Sb", "Sb", "Sb", "Sb", "Sb", "Sb", "Pt", "Pt", "Pt", "Pt", "Pt", "Pt", "Pt", "Si", "Si", "Si", "Si", "Si", "Si", "Si", "Si", "C", "C", "C", "C", "C", "C", "C", "C", "Si", "Si", "Si", "Si", "Si", "Si", "Si", "Si", "C", "C", "C", "C", "C", "C", "C", "C", "Si", "Si", "Si", "Si", "Si", "Si", "Si", "Si", "C", "C", "C", "C", "C", "C", "C", "C", "Si", "Si", "Si", "Si", "Si", "Si", "Si", "Si", "C", "C", "C", "C", "C", "C", "C", "C", "Si", "Si", "Si", "Si", "Si", "Si", "Si", "Si", "C", "C", "C", "C", "C", "C", "C", "C", "Si", "Si", "Si", "Si", "Si", "Si", "Si", "Si", "C", "C", "C", "C", "C", "C", "C", "C", "Si", "Si", "Si", "Si", "Si", "Si", "Si", "Si", "C", "C", "C", "C", "C", "C", "C", "C", "Si", "Si", "Si", "Si", "Si", "Si", "Si", "Si", "C", "C", "C", "C", "C", "C", "C", "C", "Si", "Si", "Si", "Si", "Si", "Si", "Si", "Pt", "Pt", "Pt", "Pt", "Pt", "Pt", "Pt", "Sb", "Sb", "Sb", "Sb", "Sb", "Sb", "Pt", "Pt", "Pt", "Pt", "Pt", "Pt", "Sb", "Sb", "Sb", "Sb", "Sb", "Sb", "Pt", "Pt", "Pt", "Pt", "Pt", "Pt"], "cartesian_positions_angstrom": [[1.036, 6.587, -15.24], [3.157, 2.962, -15.255], [-0.94, 10.116, -15.212], [-4.116, 10.522, -14.042], [-0.314, 3.425, -13.874], [-2.405, 7.063, -13.696], [1.735, 2.189, -12.809], [-0.054, 5.818, -12.795], [-0.124, 10.898, -12.718], [4.359, 2.841, -12.725], [-2.567, 4.723, -12.681], [2.477, 4.727, -12.543], [-2.26, 9.396, -12.412], [-0.016, 5.382, -10.465], [1.564, 2.639, -10.464], [-3.054, 5.31, -10.436], [-1.536, 13.31, -10.423], [-1.572, 8.108, -10.405], [-4.598, 8.021, -10.392], [-3.001, 10.584, -10.393], [3.03, 5.303, -10.366], [-0.009, 3.558, -9.867], [-1.551, 6.278, -9.815], [-4.577, 11.51, -9.816], [0.024, 8.887, -9.795], [-1.53, 11.547, -9.737], [3.074, 3.532, -9.734], [1.522, 6.22, -9.726], [-3.093, 8.876, -9.635], [0.002, 3.557, -7.926], [-1.543, 6.236, -7.9], [-4.603, 11.536, -7.895], [0.007, 8.881, -7.883], [-1.537, 11.546, -7.855], [1.531, 6.219, -7.86], [3.073, 3.544, -7.863], [-3.08, 8.88, -7.797], [0.006, 1.782, -7.28], [-1.531, 4.45, -7.28], [1.53, 4.436, -7.258], [-0.007, 7.11, -7.253], [-3.08, 12.425, -7.243], [-1.526, 9.769, -7.233], [-3.077, 7.094, -7.232], [-4.623, 9.777, -7.225], [-3.08, 12.431, -5.352], [0.002, 1.783, -5.369], [-1.531, 9.769, -5.343], [-4.619, 9.776, -5.341], [-0.003, 7.106, -5.357], [-3.075, 7.096, -5.344], [1.534, 4.44, -5.36], [-1.533, 4.443, -5.37], [-1.541, 11.545, -4.714], [1.533, 0.895, -4.716], [0.001, 8.878, -4.712], [-3.077, 8.879, -4.718], [1.539, 6.218, -4.73], [-1.535, 6.213, -4.719], [3.077, 3.555, -4.728], [-0.002, 3.554, -4.725], [-1.538, 11.543, -2.832], [1.538, 0.888, -2.832], [0.0, 8.879, -2.832], [-3.076, 8.879, -2.832], [1.538, 6.215, -2.832], [-1.538, 6.215, -2.832], [3.076, 3.552, -2.832], [0.0, 3.552, -2.832], [0.0, 10.655, -2.209], [-3.076, 10.655, -2.209], [-3.076, 5.327, -2.209], [-1.538, 7.991, -2.209], [-1.538, 2.664, -2.209], [0.0, 5.327, -2.209], [0.0, 0.0, -2.209], [1.538, 2.664, -2.209], [0.0, 10.655, -0.315], [-3.076, 10.655, -0.315], [-3.076, 5.327, -0.315], [-1.538, 7.991, -0.315], [-1.538, 2.664, -0.315], [0.0, 5.327, -0.315], [0.0, 0.0, -0.315], [1.538, 2.664, -0.315], [-1.538, 11.543, 0.315], [1.538, 0.888, 0.315], [0.0, 8.879, 0.315], [-3.076, 8.879, 0.315], [1.538, 6.215, 0.315], [-1.538, 6.215, 0.315], [3.076, 3.552, 0.315], [0.0, 3.552, 0.315], [-1.538, 11.543, 2.203], [1.538, 0.888, 2.203], [0.0, 8.879, 2.203], [-3.076, 8.879, 2.203], [1.538, 6.215, 2.203], [-1.538, 6.215, 2.203], [3.076, 3.552, 2.203], [0.0, 3.552, 2.203], [-3.076, 12.431, 2.826], [0.0, 1.776, 2.826], [-1.538, 9.767, 2.826], [-4.614, 9.767, 2.826], [0.0, 7.103, 2.826], [-3.076, 7.103, 2.826], [1.538, 4.44, 2.826], [-1.538, 4.44, 2.826], [-3.073, 12.424, 4.725], [0.002, 1.769, 4.707], [-1.53, 9.771, 4.737], [-4.616, 9.765, 4.729], [-0.004, 7.108, 4.725], [-3.078, 7.102, 4.728], [1.541, 4.441, 4.697], [-1.542, 4.443, 4.708], [-1.536, 11.544, 5.398], [1.54, 0.88, 5.365], [0.003, 8.879, 5.399], [-3.07, 8.882, 5.357], [1.533, 6.214, 5.331], [-1.543, 6.219, 5.365], [3.073, 3.547, 5.33], [0.003, 3.552, 5.299], [-0.017, 3.538, 7.158], [-3.065, 8.884, 7.236], [3.058, 3.56, 7.209], [1.539, 6.193, 7.211], [-1.546, 6.199, 7.256], [1.522, 0.886, 7.257], [0.016, 8.863, 7.315], [-1.542, 11.561, 7.314], [3.077, 5.325, 7.757], [1.521, 2.678, 7.817], [0.006, 5.3, 7.817], [-4.59, 8.003, 7.9], [1.551, 7.942, 7.903], [4.579, 2.697, 7.901], [-3.084, 10.652, 7.916], [-1.543, 7.981, 7.914], [-0.21, 5.069, 9.65], [1.221, 2.61, 9.655], [-0.295, 0.51, 9.727], [-2.782, 4.819, 9.735], [-4.243, 8.205, 9.75], [-3.113, 10.456, 9.815], [-1.73, 8.053, 9.811], [-1.216, 2.844, 9.882], [-0.062, 6.929, 11.036], [2.905, 1.808, 11.049], [-1.221, 9.942, 11.096], [-2.971, 6.589, 11.34], [-5.008, 10.113, 11.331], [1.19, 4.245, 11.38], [-1.122, 5.104, 12.861], [0.777, 1.836, 12.838], [-3.151, 8.849, 12.844], [0.231, 8.401, 13.767], [-1.911, 12.041, 13.761], [2.204, 4.876, 13.865], [-4.307, 8.179, 15.215], [-0.273, 1.052, 15.297], [-2.337, 4.69, 15.329], [-2.003, 9.577, 15.173], [2.019, 2.438, 15.198], [0.029, 5.952, 15.197], [-2.118, 7.139, 16.449], [-4.236, 10.608, 16.427], [-0.162, 3.519, 16.503], [-0.938, 10.145, 17.634], [3.096, 3.033, 17.685], [1.08, 6.62, 17.719], [-5.44, 9.922, 18.793], [-1.366, 2.797, 18.87], [-3.33, 6.456, 18.744], [-3.12, 11.227, 18.946], [0.919, 4.167, 19.039], [-1.008, 7.787, 19.167]]}, "structure_relaxed_in_r2scan": {"lattice_angstrom": [[4.614, 2.664, 0.0], [-6.152, 10.655, 0.0], [-2.27, -1.264, 35.402]], "species": ["Sb", "Sb", "Sb", "Sb", "Sb", "Sb", "Pt", "Pt", "Pt", "Pt", "Pt", "Pt", "Pt", "Si", "Si", "Si", "Si", "Si", "Si", "Si", "Si", "C", "C", "C", "C", "C", "C", "C", "C", "Si", "Si", "Si", "Si", "Si", "Si", "Si", "Si", "C", "C", "C", "C", "C", "C", "C", "C", "Si", "Si", "Si", "Si", "Si", "Si", "Si", "Si", "C", "C", "C", "C", "C", "C", "C", "C", "Si", "Si", "Si", "Si", "Si", "Si", "Si", "Si", "C", "C", "C", "C", "C", "C", "C", "C", "Si", "Si", "Si", "Si", "Si", "Si", "Si", "Si", "C", "C", "C", "C", "C", "C", "C", "C", "Si", "Si", "Si", "Si", "Si", "Si", "Si", "Si", "C", "C", "C", "C", "C", "C", "C", "C", "Si", "Si", "Si", "Si", "Si", "Si", "Si", "Si", "C", "C", "C", "C", "C", "C", "C", "C", "Si", "Si", "Si", "Si", "Si", "Si", "Si", "Si", "C", "C", "C", "C", "C", "C", "C", "C", "Si", "Si", "Si", "Si", "Si", "Si", "Si", "Pt", "Pt", "Pt", "Pt", "Pt", "Pt", "Pt", "Sb", "Sb", "Sb", "Sb", "Sb", "Sb", "Pt", "Pt", "Pt", "Pt", "Pt", "Pt", "Sb", "Sb", "Sb", "Sb", "Sb", "Sb", "Pt", "Pt", "Pt", "Pt", "Pt", "Pt"], "cartesian_positions_angstrom": [[0.962, 6.57, -15.226], [3.065, 2.908, -15.231], [-1.036, 10.038, -15.165], [-4.118, 10.498, -14.052], [-0.336, 3.415, -13.893], [-2.381, 7.049, -13.672], [1.718, 2.148, -12.822], [-0.005, 5.808, -12.81], [-0.094, 10.872, -12.736], [4.368, 2.791, -12.72], [-2.514, 4.718, -12.65], [2.479, 4.678, -12.526], [-2.244, 9.394, -12.403], [-0.01, 5.387, -10.476], [1.572, 2.653, -10.478], [-3.058, 5.305, -10.428], [-1.538, 13.318, -10.412], [-1.576, 8.118, -10.392], [-4.603, 8.021, -10.384], [-3.001, 10.582, -10.384], [3.034, 5.312, -10.366], [-0.005, 3.562, -9.873], [-1.554, 6.284, -9.826], [-4.576, 11.516, -9.823], [0.027, 8.89, -9.796], [-1.529, 11.553, -9.74], [3.08, 3.542, -9.728], [1.526, 6.218, -9.719], [-3.105, 8.874, -9.629], [0.004, 3.56, -7.93], [-1.542, 6.244, -7.905], [-4.598, 11.538, -7.9], [0.013, 8.883, -7.882], [-1.535, 11.552, -7.857], [1.534, 6.221, -7.858], [3.078, 3.55, -7.861], [-3.084, 8.88, -7.798], [0.012, 1.786, -7.275], [-1.529, 4.455, -7.278], [1.534, 4.439, -7.252], [-0.004, 7.112, -7.249], [-3.077, 12.43, -7.238], [-1.526, 9.772, -7.235], [-3.073, 7.098, -7.224], [-4.62, 9.781, -7.218], [-3.077, 12.433, -5.35], [0.006, 1.784, -5.368], [-1.528, 9.771, -5.346], [-4.617, 9.778, -5.339], [-0.001, 7.107, -5.356], [-3.072, 7.098, -5.342], [1.535, 4.44, -5.36], [-1.53, 4.446, -5.37], [-1.538, 11.546, -4.712], [1.537, 0.896, -4.714], [0.002, 8.878, -4.712], [-3.073, 8.882, -4.717], [1.542, 6.22, -4.728], [-1.533, 6.214, -4.717], [3.079, 3.558, -4.726], [-0.0, 3.555, -4.724], [-1.538, 11.543, -2.832], [1.538, 0.888, -2.832], [0.0, 8.879, -2.832], [-3.076, 8.879, -2.832], [1.538, 6.215, -2.832], [-1.538, 6.215, -2.832], [3.076, 3.552, -2.832], [0.0, 3.552, -2.832], [0.0, 10.655, -2.209], [-3.076, 10.655, -2.209], [-3.076, 5.327, -2.209], [-1.538, 7.991, -2.209], [-1.538, 2.664, -2.209], [0.0, 5.327, -2.209], [0.0, 0.0, -2.209], [1.538, 2.664, -2.209], [0.0, 10.655, -0.315], [-3.076, 10.655, -0.315], [-3.076, 5.327, -0.315], [-1.538, 7.991, -0.315], [-1.538, 2.664, -0.315], [0.0, 5.327, -0.315], [0.0, 0.0, -0.315], [1.538, 2.664, -0.315], [-1.538, 11.543, 0.315], [1.538, 0.888, 0.315], [0.0, 8.879, 0.315], [-3.076, 8.879, 0.315], [1.538, 6.215, 0.315], [-1.538, 6.215, 0.315], [3.076, 3.552, 0.315], [0.0, 3.552, 0.315], [-1.538, 11.543, 2.203], [1.538, 0.888, 2.203], [0.0, 8.879, 2.203], [-3.076, 8.879, 2.203], [1.538, 6.215, 2.203], [-1.538, 6.215, 2.203], [3.076, 3.552, 2.203], [0.0, 3.552, 2.203], [-3.076, 12.431, 2.826], [0.0, 1.776, 2.826], [-1.538, 9.767, 2.826], [-4.614, 9.767, 2.826], [0.0, 7.103, 2.826], [-3.076, 7.103, 2.826], [1.538, 4.44, 2.826], [-1.538, 4.44, 2.826], [-3.073, 12.424, 4.724], [0.0, 1.77, 4.708], [-1.528, 9.773, 4.738], [-4.616, 9.766, 4.728], [-0.004, 7.109, 4.725], [-3.078, 7.102, 4.729], [1.54, 4.441, 4.699], [-1.543, 4.442, 4.709], [-1.536, 11.548, 5.395], [1.538, 0.884, 5.361], [0.005, 8.878, 5.396], [-3.069, 8.883, 5.348], [1.532, 6.214, 5.329], [-1.541, 6.217, 5.361], [3.072, 3.548, 5.327], [0.002, 3.553, 5.298], [-0.013, 3.543, 7.158], [-3.062, 8.888, 7.224], [3.062, 3.563, 7.208], [1.54, 6.198, 7.211], [-1.536, 6.202, 7.252], [1.528, 0.896, 7.252], [0.019, 8.868, 7.317], [-1.538, 11.565, 7.316], [3.081, 5.33, 7.751], [1.52, 2.686, 7.816], [0.01, 5.299, 7.816], [-4.583, 8.01, 7.891], [1.561, 7.948, 7.898], [4.587, 2.706, 7.893], [-3.084, 10.655, 7.905], [-1.544, 7.983, 7.901], [-0.17, 5.055, 9.657], [1.226, 2.649, 9.659], [-0.272, 0.508, 9.726], [-2.773, 4.839, 9.733], [-4.23, 8.213, 9.742], [-3.11, 10.447, 9.794], [-1.747, 8.056, 9.787], [-1.246, 2.83, 9.849], [-0.059, 6.949, 11.003], [2.924, 1.805, 11.016], [-1.21, 9.938, 11.062], [-2.959, 6.61, 11.346], [-4.979, 10.11, 11.32], [1.182, 4.239, 11.42], [-1.122, 5.117, 12.884], [0.794, 1.823, 12.859], [-3.149, 8.854, 12.849], [0.216, 8.379, 13.776], [-1.937, 12.038, 13.785], [2.12, 4.821, 13.921], [-4.319, 8.148, 15.21], [-0.317, 1.041, 15.303], [-2.355, 4.675, 15.32], [-2.038, 9.586, 15.188], [1.992, 2.391, 15.254], [0.012, 5.932, 15.257], [-2.123, 7.133, 16.453], [-4.26, 10.592, 16.438], [-0.234, 3.478, 16.548], [-0.967, 10.123, 17.654], [3.081, 3.019, 17.693], [1.101, 6.64, 17.724], [-5.438, 9.941, 18.739], [-1.398, 2.765, 18.946], [-3.314, 6.479, 18.718], [-3.097, 11.21, 19.039], [0.874, 4.174, 18.986], [-0.974, 7.799, 19.221]]}}], "notes_on_the_results": {"notes": ["the search could add or remove atoms at the chemical potentials given, as if from a reservoir, and the interface energy includes what that gained; had the two crystals been their only source, with pure elements left over, the same cells would give 1.62 J/m², or less if those elements reacted in turn"]}, "run_times": ["structure search with the learned potential PET-MAD, 2 runs (157 to 179 atoms): 925 to 1,092 s each on 16 vCPUs (AMD EPYC).", "r²SCAN relaxation in our DFT code, 2 runs (157 to 179 atoms): 125 to 324 s each on 16 vCPUs (AMD EPYC, Intel Xeon).", "r²SCAN single point in our DFT code (157 atoms): 320 s on 16 vCPUs (AMD EPYC).", "r²SCAN single point in our DFT code (179 atoms): 138 s on 16 vCPUs (AMD EPYC)."]}